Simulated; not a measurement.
{"formula": "Zn4SeS3", "space_group": "P-43m", "property": "a dopant's or impurity's charge states, levels and formation energy", "of": {"defect": "Cr on Zn's site"}, "series": ["Guests on Zn's site in Zn4SeS3 (P-43m)", "Cr on Zn's site in different crystals"], "results": {"r²SCAN": {"method": {"name": "r²SCAN supercell at one k-point, searched from several starting structures in PBEsol, corrected for its size, and set against HSE06's band edges, with the energies of the states that are stable or nearly so from a larger supercell of 96 atoms", "program": "VASP 6.6.1 for the supercells and the alignment of the band edges, and our DFT code for the host's permittivities, gap in HSE06 and competing phases, with our own scripts for the search, the relaxations and the size correction", "known_error": "As it's run here, against 45 measured levels of 3d metals on a site (19 in Si or Ge), this method was 0.21 eV off on average, or 17% of the gap (101% at worst), and mostly too high, where guessing mid-gap is 24% off. Any that it didn't find in the gap (8) count as at its edge. That missed our pass mark, since it often mistook the change from one guest to another. As it's run here, 30 levels of 3d metals were 0.19 eV from measured ones on average, or 22% of their mean depth, and mostly too high. Any that it didn't find in the gap (1) count as at its edge. The tests of the method as it's run here weren't blind: the calculation, and our rules for which values count, were refined after results on those cases had been seen, though nothing was fitted to them. With earlier builds and no larger supercell, a blind test passed our mark on 28 levels of Ti to Cu, nearly all in tetrahedral semiconductors, whose depths were 0.18 eV from measured ones on average (21% of the mean depth), though both in gaps of over 3.5 eV were 0.8 eV too high. Formation energies were checked only for 8 interstitial 3d metals in Si, and were 0.43 eV (16%) from measured ones on average, and mostly too low.", "formation_energies": "They are VASP's, all raised by 0.04 eV, which is our DFT code's difference from it on single points at a charge of 0, each with its own elements. That is because VASP's PAW files here are lighter."}, "values": {"host_band_gap_in_HSE06_eV": 3.03, "stable_charges": [2, 1, 0, -1], "transition_levels": [{"charges": "+2/+1", "above_valence_band_eV": 0.23, "below_conduction_band_eV": 2.81}, {"charges": "+1/0", "above_valence_band_eV": 1.05, "below_conduction_band_eV": 1.99}, {"charges": "0/-1", "above_valence_band_eV": 2.34, "below_conduction_band_eV": 0.69}], "formation_energy_with_fermi_level_at_valence_band_top_eV": {"+2": -0.3, "+1": -0.07, "0": 0.97, "-1": 3.31, "-2": 7.05}, "formation_energy_with_fermi_level_in_mid_gap_eV": 0.97, "growth_for_these_energies": {"favours_the_defect": "most", "chemical_potentials_from_elements_at_0_K_eV": {"Cr": -0.06, "Zn": -0.14}, "in_equilibrium_with": ["the phases into which the crystal would decompose, in its place", "solid CrZn₂ (structure by analogy)", "solid ZnS from the Materials Project", "solid ZnCr₂S₄ from the Materials Project"]}, "unpaired_electrons": {"+2": 2, "+1": 3, "0": 4, "-1": 5}, "capture_of_a_carrier": {"charge_before": 1, "captures": "electron", "zero_phonon_line_eV": 1.99, "relaxation_energy_eV": 0.34, "mean_phonon_energy_meV": 34, "huang_rhys_factor": 9.8, "classical_barrier_to_nonradiative_capture_eV": 2.03, "emission_peak_if_radiative_eV": 1.65, "emission_width_at_300_K_eV": 0.33}}, "bader_charges": {"method": "Bader's partition of r²SCAN's density in our DFT code, on VASP's structures and spins, in units of e. They are usually much smaller than formal charges.", "by_the_cell's_charge": {"+2": {"guest": 1.4, "atom_that_it_replaces": 0.93, "nearest_neighbours": [{"element": "Se", "count": 1, "mean_charge": -0.72, "in_the_perfect_crystal": -0.84}, {"element": "S", "count": 3, "mean_charge": -0.88, "in_the_perfect_crystal": -0.97}]}, "+1": {"guest": 1.37, "atom_that_it_replaces": 0.93, "nearest_neighbours": [{"element": "Se", "count": 1, "mean_charge": -0.8, "in_the_perfect_crystal": -0.84}, {"element": "S", "count": 3, "mean_charge": -0.98, "in_the_perfect_crystal": -0.97}]}, "0": {"guest": 1.19, "atom_that_it_replaces": 0.93, "nearest_neighbours": [{"element": "Se", "count": 1, "mean_charge": -0.88, "in_the_perfect_crystal": -0.84}, {"element": "S", "count": 3, "mean_charge": -1.04, "in_the_perfect_crystal": -0.97}]}, "−1": {"guest": 0.87, "atom_that_it_replaces": 0.93, "nearest_neighbours": [{"element": "Se", "count": 1, "mean_charge": -0.92, "in_the_perfect_crystal": -0.84}, {"element": "S", "count": 3, "mean_charge": -1.06, "in_the_perfect_crystal": -0.97}]}}}, "second_code": {"method": "Our DFT code repeated the stable states in r²SCAN as single points on VASP's structures and spins, with its own PAW files and its own energies of the elements. It then searched each for a lower electronic state, with the spin free and the atoms held. The structures, the band edges, any change in a larger supercell and any hydrogen-like estimate are taken from the first calculation, so those aren't checked.", "levels_above_valence_band": {"(+2/+1)": {"VASP_eV": 0.23, "dft_eV": 0.27, "difference_as_percent_of_the_gap": 1.3}, "(+1/0)": {"VASP_eV": 1.05, "dft_eV": 1.08, "difference_as_percent_of_the_gap": 1.1}, "(0/−1)": {"VASP_eV": 2.34, "dft_eV": 2.38, "difference_as_percent_of_the_gap": 1.5}}, "formation_energy_from_the_elements_in_mid_gap": {"VASP_eV": 1.02, "dft_eV": 1.05, "difference_as_percent": 3.4}, "search_by_charge": {"+2": "It found no state more than 0.05 eV lower.", "+1": "It found no state more than 0.05 eV lower.", "0": "It found no state more than 0.05 eV lower.", "−1": "It found no state more than 0.05 eV lower."}}}, "HSE06": {"method": {"name": "HSE06 supercell at one k-point, with the atoms relaxed from where r²SCAN left them after a search in PBEsol, and corrected for its size, with r²SCAN's changes of energy in a larger supercell of 96 atoms", "program": "Our DFT code, after the semilocal runs in VASP 6.6.1, with our own scripts for the search, the relaxations and the size correction", "known_error": "As it's run here, against 45 measured levels of 3d metals on a site (19 in Si or Ge), this method was 0.18 eV off on average, or 16% of the gap (101% at worst), where guessing mid-gap is 24% off. Any that it didn't find in the gap (7) count as at its edge. That missed our pass mark, since it often mistook the change from one guest to another. As it's run here, 30 levels of 3d metals were 0.18 eV from measured ones on average, or 21% of their mean depth. Any that it didn't find in the gap (5) count as at its edge. The tests of the method as it's run here weren't blind: the calculation, and our rules for which values count, were refined after results on those cases had been seen, though nothing was fitted to them."}, "values": {"host_band_gap_eV": 3.03, "stable_charges": [1, 0, -1], "transition_levels": [{"charges": "+1/0", "above_valence_band_eV": 0.73, "below_conduction_band_eV": 2.3}, {"charges": "0/-1", "above_valence_band_eV": 2.49, "below_conduction_band_eV": 0.54}], "capture_of_a_carrier": {"charge_before": 1, "captures": "electron", "zero_phonon_line_eV": 2.3, "relaxation_energy_eV": 0.44, "mean_phonon_energy_meV": 35, "huang_rhys_factor": 12.4, "classical_barrier_to_nonradiative_capture_eV": 2.0, "emission_peak_if_radiative_eV": 1.87, "emission_width_at_300_K_eV": 0.38}}}, "DD-RSH-CAM": {"method": {"name": "DD-RSH-CAM supercell at one k-point, with the atoms relaxed from where r²SCAN left them after a search in PBEsol, and corrected for its size, with r²SCAN's changes of energy in a larger supercell of 96 atoms", "program": "Our DFT code, after the semilocal runs in VASP 6.6.1, with our own scripts for the search, the relaxations and the size correction", "known_error": "As it's run here, against 42 measured levels of 3d metals on a site (19 in Si or Ge), this method was 0.23 eV off on average, or 19% of the gap (89% at worst), where guessing mid-gap is 24% off. Any that it didn't find in the gap (7) count as at its edge. That missed our pass mark, since it often mistook the change from one guest to another. It gave no value for 3 more. As it's run here, 27 levels of 3d metals were 0.44 eV from measured ones on average, or 51% of their mean depth. We count that as a miss. Any that it didn't find in the gap (7) count as at its edge. It gave no value for 3 more, which may be the harder ones. The tests of the method as it's run here weren't blind: the calculation, and our rules for which values count, were refined after results on those cases had been seen, though nothing was fitted to them."}, "values": {"host_band_gap_eV": 3.71, "stable_charges": [1, 0, -1], "transition_levels": [{"charges": "+1/0", "above_valence_band_eV": 0.78, "below_conduction_band_eV": 2.92}, {"charges": "0/-1", "above_valence_band_eV": 3.24, "below_conduction_band_eV": 0.47}]}}}, "formation_energy_from_the_elements_in_mid_gap": {"about": "The guest comes from its element at 0 K, and any atom that it replaces returns to its own, so no compound limits their chemical potentials. The Fermi level is in the middle of HSE06's gap, and each method has its own lowest charge there. The elements have r²SCAN's structures and magnetic orders in each method, but for weak moments and moves worth under 0.05 eV, and any change that r²SCAN found in a larger supercell is added in each. Unless it's noted otherwise, the r²SCAN and rev-vdW-DF2 values are VASP's, shifted by our DFT code's difference from it on single points in r²SCAN. The HSE06 value comes from the same code and supercells as its levels, with no dispersion forces. The rev-vdW-DF2 value comes from single points in VASP on r²SCAN's structures and spins, at each charge within 0.5 eV of the lowest in r²SCAN. HSE06's and rev-vdW-DF2's formation energies haven't been checked against measurements. HSE06's value rests on elemental Cr, and a hybrid is poorly suited to a magnetic metal.", "r²SCAN": {"program": "VASP, shifted towards our DFT code", "charge": 0, "energy_eV": 1.05}, "HSE06": {"program": "our DFT code", "charge": 0, "energy_eV": 0.65, "by_charge_with_fermi_level_at_valence_band_top_eV": {"+1": -0.08, "0": 0.65, "−1": 3.15}}, "rev-vdW-DF2": {"program": "VASP, shifted towards our DFT code", "charge": 0, "energy_eV": 1.57}, "agreement": {"on_the_sign": "they agree", "spread_eV": 0.92, "spread_as_percent_of_the_mean_size": 84}}, "explaining_quantities": {"about": "These are for the first supercell, and the charges that came out stable, except those whose energy is only an estimate. Each functional relaxes from the last one's structure, and stops once it's predicted to gain under 8 meV more (16 in r²SCAN, after its first step), so distances may be a few hundredths of an Å off its own minimum, or still the last one's. One k-point can split bonds that should be equal, by as much as 6% for a soft centre in a narrow gap, and so a splitting of that size doesn't show a real distortion. A guest's move off its site may be false too. Orbitals are Kohn–Sham ones at the supercell's one k-point, which misses the band edges, and count from that functional's own valence-band top with no correction for the cell's charge, so they aren't transition levels. The nearest atoms needn't all be bonded.", "host_band_edges_on_r²SCAN's_structure_with_the_mean_potentials_aligned": {"r²SCAN": {"valence_band_top_eV": 0.0, "conduction_band_bottom_eV": 2.4}, "HSE06": {"valence_band_top_eV": -0.42, "conduction_band_bottom_eV": 2.62}}, "host_static_permittivity_in_r²SCAN_principal_values": [8.8, 8.8, 8.8], "r²SCAN": {"moments_and_shares": "within VASP's atomic spheres", "nearest_atoms_of_the_replaced_atom_Å": {"S": [2.34, 2.34, 2.34], "Se": [2.42]}, "by_charge": {"+2": {"no_atom_moved_in_this_functional": true, "nearest_atoms_Å": {"S": [2.23, 2.24, 2.24], "Se": [2.34]}, "guest_off_its_site_Å": 0.04, "largest_move_of_a_host_atom_Å": 0.12, "the_cell's_moment_μB": 2, "moment_on_the_guest_μB": 2.15, "highest_filled_orbital": {"eV": -0.58, "percent_on_the_guest": 0}, "lowest_empty_orbital": {"eV": 0.39, "percent_on_the_guest": 61}}, "+1": {"nearest_atoms_Å": {"S": [2.32, 2.33, 2.33], "Se": [2.43]}, "guest_off_its_site_Å": 0.13, "largest_move_of_a_host_atom_Å": 0.12, "the_cell's_moment_μB": 3, "moment_on_the_guest_μB": 2.77, "highest_filled_orbital": {"eV": -0.04, "percent_on_the_guest": 49}, "lowest_empty_orbital": {"eV": 0.8, "percent_on_the_guest": 69}}, "0": {"nearest_atoms_Å": {"S": [2.38, 2.39, 2.45], "Se": [2.49]}, "guest_off_its_site_Å": 0.11, "largest_move_of_a_host_atom_Å": 0.12, "the_cell's_moment_μB": 4, "moment_on_the_guest_μB": 3.33, "highest_filled_orbital": {"eV": 0.93, "percent_on_the_guest": 74}, "lowest_empty_orbital": {"eV": 1.48, "percent_on_the_guest": 76}}, "-1": {"nearest_atoms_Å": {"S": [2.41, 2.42, 2.42], "Se": [2.61]}, "guest_off_its_site_Å": 0.22, "largest_move_of_a_host_atom_Å": 0.14, "the_cell's_moment_μB": 5, "moment_on_the_guest_μB": 3.7, "highest_filled_orbital": {"eV": 2.08, "percent_on_the_guest": 83}, "lowest_empty_orbital": {"eV": 3.81, "percent_on_the_guest": 2}}}}, "HSE06": {"moments_and_shares": "Hirshfeld's and Voronoi's, in our DFT code", "nearest_atoms_of_the_replaced_atom_Å": {"S": [2.34, 2.34, 2.34], "Se": [2.42]}, "by_charge": {"+1": {"nearest_atoms_Å": {"S": [2.3, 2.3, 2.3], "Se": [2.39]}, "guest_off_its_site_Å": 0.14, "largest_move_of_a_host_atom_Å": 0.13, "the_cell's_moment_μB": 3, "moment_on_the_guest_μB": 2.96, "highest_filled_orbital": {"eV": -0.34, "percent_on_the_guest": 20}, "lowest_empty_orbital": {"eV": 1.59, "percent_on_the_guest": 57}}, "0": {"nearest_atoms_Å": {"S": [2.37, 2.38, 2.44], "Se": [2.47]}, "guest_off_its_site_Å": 0.11, "largest_move_of_a_host_atom_Å": 0.12, "the_cell's_moment_μB": 4, "moment_on_the_guest_μB": 3.65, "highest_filled_orbital": {"eV": 0.42, "percent_on_the_guest": 48}, "lowest_empty_orbital": {"eV": 2.69, "percent_on_the_guest": 67}}, "-1": {"nearest_atoms_Å": {"S": [2.42, 2.42, 2.42], "Se": [2.58]}, "guest_off_its_site_Å": 0.22, "largest_move_of_a_host_atom_Å": 0.14, "the_cell's_moment_μB": 5, "moment_on_the_guest_μB": 4.26, "highest_filled_orbital": {"eV": 1.99, "percent_on_the_guest": 67}, "lowest_empty_orbital": {"eV": 4.49, "percent_on_the_guest": 2}}}}, "DD-RSH-CAM": {"moments_and_shares": "Hirshfeld's and Voronoi's, in our DFT code", "nearest_atoms_of_the_replaced_atom_Å": {"S": [2.34, 2.34, 2.34], "Se": [2.42]}, "by_charge": {"+1": {"nearest_atoms_Å": {"S": [2.3, 2.31, 2.31], "Se": [2.39]}, "guest_off_its_site_Å": 0.15, "largest_move_of_a_host_atom_Å": 0.13, "the_cell's_moment_μB": 3, "moment_on_the_guest_μB": 3.01, "highest_filled_orbital": {"eV": -0.54, "percent_on_the_guest": 5}, "lowest_empty_orbital": {"eV": 2.38, "percent_on_the_guest": 58}}, "0": {"nearest_atoms_Å": {"S": [2.4, 2.4, 2.45], "Se": [2.5]}, "guest_off_its_site_Å": 0.11, "largest_move_of_a_host_atom_Å": 0.13, "the_cell's_moment_μB": 4, "moment_on_the_guest_μB": 3.71, "highest_filled_orbital": {"eV": 0.02, "percent_on_the_guest": 27}, "lowest_empty_orbital": {"eV": 4.04, "percent_on_the_guest": 63}}, "-1": {"nearest_atoms_Å": {"S": [2.43, 2.43, 2.43], "Se": [2.58]}, "guest_off_its_site_Å": 0.21, "largest_move_of_a_host_atom_Å": 0.15, "the_cell's_moment_μB": 5, "moment_on_the_guest_μB": 4.37, "highest_filled_orbital": {"eV": 1.92, "percent_on_the_guest": 65}, "lowest_empty_orbital": {"eV": 5.15, "percent_on_the_guest": 2}}}}}, "structure": {"host": {"relaxed_in": "r²SCAN", "relaxed_by": "our DFT code", "cell": {"a": 5.459}, "sites": [["Zn", "4e", 0.2564, 0.2564, 0.2564], ["Se", "1a", 0, 0, 0], ["S", "3c", 0, 0.5, 0.5]], "starting_structure": "an ordered model of a disordered alloy, made by putting other elements into a structure from the Materials Project or the Crystallography Open Database and relaxing it with the learned potential PET-OMat"}, "defect_in_r²SCAN": {"supercell_vectors_Å": [[-5.459, -5.459, 5.459], [-5.459, 5.459, 5.459], [-5.459, 0.0, -10.918]], "the_16_nearest_atoms_from_the_guest_by_charge_Å": {"+2": [["S", 1.24, -1.37, 1.25], ["S", 1.25, 1.25, -1.37], ["S", -1.37, 1.25, 1.25], ["Se", -1.36, -1.34, -1.35], ["Zn", 2.65, 2.66, 0.05], ["Zn", 0.04, 2.65, 2.66], ["Zn", 2.66, 0.05, 2.67], ["Zn", -0.11, 2.66, -2.86], ["Zn", 2.66, -0.08, -2.87], ["Zn", -2.87, 2.66, -0.09], ["Zn", 2.67, -2.86, -0.07], ["Zn", -0.08, -2.86, 2.68], ["Zn", -2.88, -0.08, 2.68], ["Zn", 0.01, -2.84, -2.85], ["Zn", -2.87, -2.84, 0.03], ["Zn", -2.87, 0.04, -2.84]], "+1": [["S", 1.38, 1.14, -1.48], ["S", -1.49, 1.16, 1.36], ["S", 1.28, -1.48, 1.25], ["Se", -1.37, -1.47, -1.37], ["Zn", 0.01, 2.52, 2.65], ["Zn", 2.68, 2.52, -0.01], ["Zn", 2.67, -0.11, 2.64], ["Zn", -0.04, 2.52, -2.84], ["Zn", -2.86, 2.53, -0.06], ["Zn", -0.03, -2.93, 2.64], ["Zn", 2.67, -2.93, -0.05], ["Zn", -2.9, -0.18, 2.71], ["Zn", 2.72, -0.18, -2.91], ["Zn", -2.83, -0.1, -2.84], ["Zn", 0.01, -2.91, -2.82], ["Zn", -2.83, -2.92, 0.01]], "0": [["S", 1.38, 1.22, -1.51], ["S", -1.51, 1.22, 1.38], ["S", 1.36, -1.51, 1.37], ["Se", -1.43, -1.45, -1.43], ["Zn", 2.66, 2.54, -0.03], ["Zn", -0.03, 2.54, 2.66], ["Zn", 2.68, -0.11, 2.68], ["Zn", -0.02, 2.54, -2.84], ["Zn", -2.84, 2.54, -0.02], ["Zn", 2.65, -2.89, 0.01], ["Zn", 0.0, -2.9, 2.65], ["Zn", 2.7, -0.12, -2.89], ["Zn", -2.89, -0.11, 2.71], ["Zn", -2.81, -2.87, -0.02], ["Zn", -0.02, -2.87, -2.81], ["Zn", -2.84, -0.09, -2.85]], "-1": [["S", 1.27, -1.62, 1.27], ["S", -1.62, 1.28, 1.25], ["S", 1.25, 1.29, -1.62], ["Se", -1.51, -1.49, -1.51], ["Zn", 2.5, -0.13, 2.52], ["Zn", 2.51, 2.53, -0.15], ["Zn", -0.16, 2.54, 2.52], ["Zn", -0.13, -2.93, 2.54], ["Zn", 2.54, -2.93, -0.12], ["Zn", 2.53, -0.09, -2.94], ["Zn", -2.94, -0.1, 2.53], ["Zn", -0.11, 2.57, -2.95], ["Zn", -2.96, 2.57, -0.11], ["Zn", -0.16, -2.89, -2.9], ["Zn", -2.9, -2.89, -0.16], ["Zn", -2.91, -0.15, -2.9]]}}}, "notes": {"on all the methods": ["Charges from +4 to −4 were calculated, in a supercell of 48 atoms whose images lie 9.5 Å apart. There, at one mean-value k-point, away from Γ, VASP relaxed 77 defect structures with PBEsol, and then, with r²SCAN, the best at each charge that the defect held. A relaxation stops, often at its first step in the second functional, once it is predicted to gain under 4 meV more in the first or 8 meV in the second (16 after its first step), and that gain is counted. One that runs out of steps may have up to 50 meV left. The size correction (after Kumagai and Oba) uses a static permittivity of 8.8. Of the structures in PBEsol, 16 began from random distortions, at charges of +2, +1, 0 and −1. Where PBEsol left other forms near the best there, the lowest few were relaxed in r²SCAN too. Last, seven in PBEsol began from the best structure of a nearby charge. That stage found no clearly lower state that is counted.", "Only the nearest neighbours are listed, so longer bonds may be left out.", "Every value leaves out spin–orbit coupling, which in r²SCAN narrows the host's gap by 0.05 eV (2%).", "The host was relaxed with its symmetry kept. On a coarser k-mesh that both codes took, VASP's gap with the supercell's PAW files differs from our DFT code's in HSE06 by −0.020 eV (−0.7%), and in DD-RSH-CAM by −0.018 eV (−0.5%).", "DD-RSH-CAM's share of exact exchange comes from the electronic permittivity in r²SCAN, and wasn't made self-consistent. Fitted to the screening in the random-phase approximation on r²SCAN's bands, its inverse range is 1.28 Å⁻¹.", "The search can still miss a lower structure. In 91 settled defects of a random sample, twelve further random starting structures at each charge that they held lowered the least energy at some Fermi level by over 0.1 eV in 11, in r²SCAN's first supercell. The median of those falls was 0.4 eV (17% of the gap), and the largest 1.9 eV. Counting unstable charges too, 27 of 424 states fell by over 0.1 eV. This record's values include no such further random structures.", "To scale any error here, 0.1 eV is 3.3% of this crystal's gap in HSE06. The tests and other runs of ours that the methods' notes cite mostly used earlier builds of the programs."], "on r²SCAN": ["Aligned by the mean electrostatic potential, HSE06's valence-band top lies 0.42 eV below r²SCAN's, and its conduction-band bottom 0.22 eV above r²SCAN's, whose gap is 2.40 eV with the supercell's settings. Unless it is said below, a deep level stays put while those edges move, so its depth changes by that edge's shift.", "With r²SCAN, VASP also relaxed the states that are stable or nearly so in a larger supercell, of 96 atoms whose images lie 13.4 Å apart, and corrected them likewise. That changed their energies by −0.17 eV at +2, +0.01 eV at +1, 0.00 eV at 0 and −0.01 eV at −1. The results include those changes, while the structures and the relaxation that follows a capture are the first cell's. Any other charge takes the change of the nearest one that was repeated. Counting from the valence-band top, the first cell alone gave (+2/+1) at 0.05 eV; (+1/0) at 1.06 eV; (0/−1) at 2.35 eV. A still larger cell might move (+2/+1) by up to as much again, either way.", "These energies put the crystal 8 meV per atom above its competing phases of other formulas, which is within the functional's error, so it is taken as level with them, which narrows the chemical potentials' range or fixes them.", "At a charge of +1 the defect can capture an electron from the conduction-band bottom, which frees 1.99 eV. The atoms then move, by 1.9 amu^½ Å in mass-weighted distance, and give 0.34 eV to phonons, so the emission peaks at 1.65 eV. Of that relaxation, 0.11 eV is the correction for the cell's size, mostly for the ions' polarisation beyond it. The motion and its forces are only those within the cell. By the forces that set off that motion, the phonons' mean energy is 34 meV, and so the Huang–Rhys factor is 9.8. That makes the band 0.25 eV wide at half its height in the cold, and 0.33 eV at 300 K. The two states' parabolas cross 2.0 eV up, which is the classical barrier to capture without light. Any error in HSE06's gap passes into these energies. Stiff modes rule the phonons' mean energy, so the Huang–Rhys factor is a lower bound. This isn't the light of a transition within Cr's own d or f shells, which wasn't calculated. In our tests of an earlier version of this method in GaN, emission peaks were 0.15 to 0.9 eV too low, or 4 to 26% of its gap.", "Where Cr has a partly filled d or f shell, its levels are less sure, since r²SCAN misplaces such a shell. That near the valence-band top, and at so high a charge, (+2/+1) may not lie in the gap at all, given the error of the correction for the cell's size.", "With the Fermi level at the valence-band top, the formation energy is 11.35 eV at a charge of −3 and 16.83 eV at −4. By these runs those charges are never stable, and in a larger cell the defect may not keep them.", "No formation energy is given at a charge of +4, where the spin that lay lowest in PBEsol had some of its charge in a band, so that the one that was kept may be an excited state.", "With the Fermi level less than 0.15 eV above the valence-band top its energy is below zero, so it would form until it had pushed the Fermi level back.", "The level (+2/+1) lies inside r²SCAN's own valence band, and would leave the gap if it moved with that edge to HSE06's. HSE06 often makes so wide a gap too narrow, by a few tenths of an eV or, in the widest, by over 2 eV, so levels may lie further from one edge or both than is given, and one just inside the true gap may be missed. The edges' error also passes into the formation energies of charged states, and of those with a shallow or localised carrier.", "The chemical potentials rest on energies at 0 K in r²SCAN, by our DFT code, of the elements, the host and any competing phases, each relaxed within its symmetry and searched for lower magnetic states in small cells. Those phases were picked from lists of known and predicted crystals by earlier calculations and learned potentials' estimates, so one may have been missed. Unmeasured cells that seem to be only the host with a little of the guest weren't counted.", "The potentials depend on a compound of which our lists have no measured structure. If it isn't really so stable, the defect would usually cost less."], "on HSE06": ["Our DFT code then relaxed the perfect cell and nine of the defect's structures in HSE06, on the same lattice. The perfect cell's atoms hardly moved. The valence-band top and the gap of 3.03 eV are HSE06's by our DFT code for the crystal's own cell, whose atoms were relaxed likewise, but on a k-mesh and with its symmetry kept. That hardly changed the gap.", "At each structure's end our DFT code searched for a lower electronic state, with the net spin free. The atoms were held in that search, so it can miss a state that is lower only once they have moved. For the states that count it found none more than 0.03 eV lower.", "With r²SCAN, VASP also relaxed the states that are stable or nearly so in a larger supercell, of 96 atoms whose images lie 13.4 Å apart, and corrected them likewise. That changed their energies by −0.17 eV at +2, +0.01 eV at +1, 0.00 eV at 0 and −0.01 eV at −1. HSE06 wasn't run in that cell, and its energies at those charges are given the same changes. A still larger cell might move a level by up to as much again, either way. Any other charge takes the change of the nearest one that was repeated.", "As the Fermi level rises through the gap, the defect's charge goes from +1 to 0, then −1. (+1/0) lies 0.73 eV above the valence-band top and 2.30 eV below the conduction-band bottom. (0/−1) lies 2.49 eV above the valence-band top and 0.54 eV below the conduction-band bottom.", "Counting from the valence-band top, the study from r²SCAN's energies, in the same gap, has (+2/+1) at 0.23 eV; (+1/0) at 1.05 eV; (0/−1) at 2.34 eV.", "The defect's own relaxation in HSE06 gained 0.08 eV at +4, 0.01 eV at +2, 0.01 eV at +1, 0.01 eV at 0, 0.00 eV at −1, 0.01 eV at −2, 0.01 eV at −3 and 0.02 eV at −4.", "At a charge of +1 the defect can capture an electron from the conduction-band bottom, which frees 2.30 eV. The atoms then move, by 2.2 amu^½ Å in mass-weighted distance, and give 0.44 eV to phonons, so the emission peaks at 1.87 eV. Of that relaxation, 0.12 eV is the correction for the cell's size, mostly for the ions' polarisation beyond it. The motion and its forces are only those within the cell. By the forces that set off that motion, the phonons' mean energy is 35 meV, and so the Huang–Rhys factor is 12. That makes the band 0.29 eV wide at half its height in the cold, and 0.38 eV at 300 K. The two states' parabolas cross 2.0 eV up, which is the classical barrier to capture without light. Any error in HSE06's gap passes into these energies. Stiff modes rule the phonons' mean energy, so the Huang–Rhys factor is a lower bound. This isn't the light of a transition within Cr's own d or f shells, which wasn't calculated. This hybrid's light, as it's calculated here, wasn't checked against measurement.", "Where Cr has a partly filled d or f shell, its levels are less sure, since its starting structures and spins come from semilocal functionals, and a hybrid too can misplace such a shell.", "HSE06 often makes so wide a gap too narrow, by a few tenths of an eV or, in the widest, by over 2 eV, so levels may lie further from one edge or both than is given, and one just inside the true gap may be missed."], "on DD-RSH-CAM": ["Our DFT code then relaxed the perfect cell and nine of the defect's structures in DD-RSH-CAM, on the same lattice. The perfect cell's atoms hardly moved. The valence-band top and the gap of 3.71 eV are DD-RSH-CAM's by our DFT code for the crystal's own cell, whose atoms were relaxed likewise, but on a k-mesh and with its symmetry kept. That widened the gap by 0.01 eV. DD-RSH-CAM's share of exact exchange falls from 100% at short range to 18% at long range, which is the inverse of the crystal's electronic permittivity, and is half way between at 0.4 Å.", "At each structure's end our DFT code searched for a lower electronic state, with the net spin free. The atoms were held in that search, so it can miss a state that is lower only once they have moved. At a charge of +4 the state that counts is that search's, with opposed moments and no net spin, and lies 2.19 eV below the state with no net spin from which the search began, which is part of its gain on relaxing.", "With r²SCAN, VASP also relaxed the states that are stable or nearly so in a larger supercell, of 96 atoms whose images lie 13.4 Å apart, and corrected them likewise. That changed their energies by −0.17 eV at +2, +0.01 eV at +1, 0.00 eV at 0 and −0.01 eV at −1. DD-RSH-CAM wasn't run in that cell, and its energies at those charges are given the same changes. A still larger cell might move a level by up to as much again, either way. Any other charge takes the change of the nearest one that was repeated.", "Counting from the valence-band top, the study from r²SCAN's energies, in HSE06's gap of 3.0 eV, has (+2/+1) at 0.23 eV; (+1/0) at 1.05 eV; (0/−1) at 2.34 eV. That puts (+2/+1) 2.81 eV, (+1/0) 1.99 eV and (0/−1) 0.69 eV below HSE06's conduction-band bottom.", "The defect's own relaxation in DD-RSH-CAM gained 2.36 eV at +4, 0.01 eV at +2, 0.01 eV at +1, 0.01 eV at 0, 0.00 eV at −1, 0.05 eV at −2, 0.05 eV at −3 and 0.46 eV at −4.", "Of that relaxation, 0.13 eV is the correction for the cell's size, mostly for the ions' polarisation beyond it. The motion and its forces are only those within the cell. By the forces that set off that motion, the phonons' mean energy is 37 meV, and so the Huang–Rhys factor is 14. That makes the band 0.32 eV wide at half its height in the cold, and 0.41 eV at 300 K. The two states' parabolas cross 2.9 eV up, which is the classical barrier to capture without light. Any error in DD-RSH-CAM's gap passes into these energies. Stiff modes rule the phonons' mean energy, so the Huang–Rhys factor is a lower bound. This isn't the light of a transition within Cr's own d or f shells, which wasn't calculated. This hybrid's light, as it's calculated here, wasn't checked against measurement.", "Where Cr has a partly filled d or f shell, its levels are less sure, since its starting structures and spins come from semilocal functionals, and a hybrid too can misplace such a shell.", "These further numbers aren't settled. Another state at a charge of +4 isn't counted, since a carrier is held only weakly or loosely, and a distortion that wasn't calculated might trap it. If it is counted, then by DD-RSH-CAM's own states, at +4, +2, +1, 0, −1, −2, −3 and −4, the uncounted state at a charge of +4 misses being stable by 1.37 eV. The energy of so spread a hole depends on the cell. At its one k-point, the perfect crystal's highest filled level lies 0.48 eV below the valence-band top, and the hole gains up to 0.32 eV by exchange with itself."]}, "run_times": ["HSE06 single point, with a search for lower states, in our DFT code, 2 runs (48 atoms): 348 to 528 s each on 8 vCPUs (AMD EPYC, Intel Xeon).", "HSE06 relaxation, with a search for lower states, in our DFT code, 10 runs (48 atoms): 95 to 2,300 s each on 8 vCPUs (AMD EPYC, Intel Xeon).", "HSE06 band edges of the host in our DFT code, 2 runs (8 atoms): 11 s each on 16 vCPUs (AMD EPYC).", "HSE06 relaxation of the host's own cell in our DFT code (8 atoms): 12 s on 8 vCPUs (AMD EPYC).", "DD-RSH-CAM single point, with a search for lower states, in our DFT code, 2 runs (48 atoms): 465 to 883 s each on 8 vCPUs (AMD EPYC, Intel Xeon).", "DD-RSH-CAM relaxation, with a search for lower states, in our DFT code, 11 runs (48 atoms): 240 to 4,063 s each on 8 vCPUs (AMD EPYC, Intel Xeon).", "DD-RSH-CAM band edges of the host in our DFT code, 2 runs (8 atoms): 13 to 14 s each on 16 vCPUs (AMD EPYC).", "DD-RSH-CAM relaxation of the host's own cell in our DFT code (8 atoms): 11 s on 8 vCPUs (AMD EPYC).", "HSE06 single point of a reference in our DFT code, 2 runs (2 atoms): 23 to 29 s each on 8 vCPUs (AMD EPYC).", "r²SCAN single point, with a search for lower states, in our DFT code, 5 runs (48 atoms): 28 to 330 s each on 8 vCPUs (AMD EPYC, Intel Xeon).", "r²SCAN single point of a reference in our DFT code, 2 runs (2 atoms): 4 to 8 s each on 8 vCPUs (AMD EPYC)."]}